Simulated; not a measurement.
{"material": "Fd-3m LaRh₂(100) on P6/mmm LaCu₂(10-11)", "family": "joints between two conductors", "design": {"substrate": "LaCu2", "film": "LaRh2", "fit": 1}, "method": "One abrupt interface between two stoichiometric slabs in vacuum, at 0 K, with the film strained to the substrate. Indices are on the axes of each space group's standard setting. Each crystal was relaxed beforehand in r²SCAN+rVV10 in VASP. The learned potential PET-MAD ranked its faces and endings, and with D3 chose the arrangement, and but for magnetic metals and some other magnets set the film's thinning and inner displacements and each slab's far face, which DFT holds as they are. r²SCAN+rVV10 in our DFT code (PAW, 480 eV, dipole correction) relaxed up to 6 Å on each side of the interface, and the same atoms of each slab alone, for up to three pairs of endings. The values are those of the pair with the highest work of separation less the cost of its two cuts, which is the potential's less what the bare slabs gain in DFT.", "check_against_measurements": {"summary": "The works were compared with published values for 30 pairs. The 6 pairs of solid elements, whose values rest on estimated surface energies, were 0.27 J/m² off (root mean square), but the 24 of a metal on a carbide, nitride or boride, mostly measured as liquid drops and then raised by 28% (the median by which the solid metals' calculated surface energies exceed their liquids' measured surface tensions), were 1.3 J/m² too high on average, and their differences hardly beat predicting none (1.15 against 1.26 J/m²). The work functions of 41 faces, nearly all of elements, were 0.31 eV off, and 0.11 eV too low on average. Works between other compounds, and the distance, are unchecked. About a fifth of the library was added after this comparison: most of its magnets, ordered alloys and semimetals, every crystal of over 24 atoms, and those with Pr, Nd or a noble gas.", "properties": {"work of separation": {"bar": "missed, with an error in a change of 1.18 J/m², against a bar of 0.45 and 1.44 for predicting no change", "least_change_taken_as_resolved": "1.45 J/m²"}, "contact potential": {"bar": "missed, with an error in a change of 0.41 eV, against a bar of 0.30 and 0.82 for predicting no change", "least_change_taken_as_resolved": "0.45 eV"}}}, "warnings": ["Nothing tests how far the two crystals would react in time, or whether this interface could be grown. Other faces, endings or oxygen contents can give very different values."], "caution": "Some of these results are doubtful; see the notes after them.", "substrate": {"formula": "LaCu2", "space_group": "P6/mmm", "lattice_lengths_A": [4.283, 4.283, 3.848], "face": "(10-11)", "cells_in_the_ending": 1, "outer_planes_before_relaxing": "Cu, La at 0.4 Å, Cu at 0.9 Å, Cu at 2.7 Å", "on_the_relaxed_bare_face": "each element's outermost atom lies at a depth of 0.0 Å for Cu and 0.3 Å for La", "bare_work_function_eV": 3.24}, "film": {"formula": "LaRh2", "space_group": "Fd-3m", "lattice_lengths_A": [7.628, 7.628, 7.628], "face": "(100)", "cells_in_the_ending": 1, "outer_planes_before_relaxing": "Rh₂, La at 1.0 Å, Rh₂ at 1.9 Å, La at 2.9 Å", "on_the_relaxed_bare_face": "each element's outermost atom lies at a depth of 0.0 Å for Rh and 0.4 Å for La", "note": "The lattice lengths are the unstrained crystal's, and the bare levels the strained film's.", "bare_work_function_eV": 3.93}, "fit": "4 cells of LaRh₂(100) on 5 of LaCu₂(10-11), with [01-1] along [10-1-2], in 114.5 Å² and 159 atoms; the film is strained by −0.7% and −0.9% in the plane and +1.2% along its normal", "values": {"work_of_separation_J_per_m2": 2.94, "shortest_distance_across_A": 2.48, "contact_potential_eV": 0.69}, "standard_errors": {}, "definitions": {"work_of_separation_J_per_m2": "The energy to part the interface into two relaxed slabs, with the film still strained.", "shortest_distance_across_A": "The shortest distance between an atom of the substrate and one of the film.", "contact_potential_eV": "The film's work function less the substrate's, on the bare faces that join."}, "search": ["the learned potential PET-MAD, with D3's dispersion, relaxed 30 placings of 3 pairs of endings, and has a work of separation of 3.02 J/m² for this one", "LaCu₂ ends, before relaxing and in one cell of its face, in Cu, La at 0.4 Å, Cu at 0.9 Å, Cu at 2.7 Å", "LaRh₂ ends, before relaxing and in one cell of its face, in Rh₂, La at 1.0 Å, Rh₂ at 1.9 Å, La at 2.9 Å"], "other_endings": ["in the same DFT with LaRh₂ ending in Rh, La at 1.0 Å, Rh₂ at 1.9 Å, La at 2.9 Å (the cut goes through a plane of Rh₂, and leaves it partly filled, with Rh), which ranks 0.56 J/m² behind: contact potential +0.04 eV and work of separation 2.47 J/m², with a bare work function of 3.28 eV for LaRh₂ and Rh–La nearest across (its joined cell's furthest atom, of Cu, moved 2.71 Å; less sure, for a rearranged joined cell, a rearranged bare slab and the start of a reaction or of mixing)", "in the same DFT with LaRh₂ ending in La, Rh₂ at 1.0 Å, La at 1.9 Å, Rh₂ at 2.9 Å, which ranks 1.02 J/m² behind: contact potential −0.67 eV and work of separation 1.85 J/m², with a bare work function of 2.56 eV for LaRh₂ and Rh–Cu nearest across (its joined cell's furthest atom, of Cu, moved 1.53 Å; less sure, for a rearranged joined cell and a rearranged bare slab)"], "bonding": "shortest distance across 2.48 Å (Rh–Cu, the film's atom first); contacts within 1.17 times their covalent radii and 0.7 Å of both atoms' shortest: Rh–Cu 10.5 per nm² at 2.48–2.69 Å, Rh–La 12.2 per nm² at 2.53–3.36 Å, La–Cu 3.5 per nm² at 3.17–3.35 Å, La–La 1.7 per nm² at 3.47–3.59 Å", "structure": {"cell_A": [[0.0, 10.69, 0.0], [-10.708, 5.345, 0.0], [0.0, 0.0, 38.4]], "symbols": "Cu La Cu Cu La Cu Cu La Cu Cu La Cu Cu La Cu Cu La Cu Cu La Cu Cu La Cu Cu La Cu Cu La Cu Cu La Cu Cu La Cu Cu La Cu Cu La Cu Cu La Cu Cu La Cu Cu La Cu Cu La Cu Cu La Cu Cu La Cu Cu La Cu Cu La Cu Cu La Cu Cu La Cu Cu La Cu La Rh Rh La Rh Rh La Rh Rh La Rh Rh La Rh Rh La Rh Rh La Rh Rh La Rh Rh La Rh Rh La Rh Rh La Rh Rh La Rh Rh La Rh Rh La Rh Rh La Rh Rh La Rh Rh La Rh Rh La Rh Rh La Rh Rh La Rh Rh La Rh Rh La Rh Rh La Rh Rh La Rh Rh La Rh Rh La Rh Rh La Rh Rh La Rh Rh", "substrate_atoms": 75, "positions_from_the_learned_potential_A": [[-6.43, 12.99, 6.76], [-4.29, 10.82, 6.88], [-4.29, 3.25, 7.38], [-4.28, 5.21, 8.96], [-6.43, 13.63, 9.6], [-4.28, 11.42, 9.9], [-4.28, 2.44, 11.72], [-6.42, 10.89, 12.17], [-6.42, 3.3, 12.61], [-6.43, 4.85, 14.71], [-4.39, 2.7, 14.58], [-6.4, 11.06, 15.41], [-6.44, 13.89, 16.88], [-8.19, 11.58, 17.97], [-4.19, 4.07, 17.26], [-4.29, 7.65, 6.76], [-2.15, 5.48, 6.88], [-2.15, 8.6, 7.38], [-2.14, 10.55, 8.96], [-4.28, 8.28, 9.6], [-2.14, 6.07, 9.9], [-2.14, 7.78, 11.72], [-4.28, 5.54, 12.17], [-4.28, 8.64, 12.61], [-4.18, 10.04, 14.68], [-2.14, 7.69, 14.51], [-4.32, 5.83, 15.58], [-4.22, 8.16, 16.7], [-6.81, 6.24, 17.97], [-2.15, 9.44, 16.61], [-2.15, 2.3, 6.76], [-0.01, 0.13, 6.88], [-0.01, 3.25, 7.38], [-10.71, 10.55, 8.96], [-2.14, 2.94, 9.6], [-10.71, 6.07, 9.9], [-0.0, 2.44, 11.72], [-2.14, 10.89, 12.17], [-2.14, 3.3, 12.61], [-2.14, 4.79, 14.75], [-10.6, 8.05, 14.58], [-2.14, 11.43, 15.12], [-2.15, 3.04, 16.5], [-4.16, 11.51, 17.31], [-0.1, 4.07, 17.26], [-0.01, 7.65, 6.76], [-8.57, 10.82, 6.88], [-8.57, 13.94, 7.38], [-8.56, 5.21, 8.96], [-0.0, 8.28, 9.6], [-8.57, 11.42, 9.9], [-8.57, 13.13, 11.72], [0.0, 5.54, 12.17], [-10.71, 13.99, 12.61], [-0.11, 10.04, 14.68], [-8.56, 13.3, 14.68], [-10.67, 11.18, 15.58], [-0.07, 8.16, 16.7], [-2.15, 6.34, 18.11], [-8.73, 14.63, 17.4], [-8.57, 7.65, 6.76], [-6.43, 5.48, 6.88], [-6.43, 8.6, 7.38], [-6.42, 10.55, 8.96], [-8.57, 8.28, 9.6], [-6.42, 6.07, 9.9], [-6.42, 7.78, 11.72], [-8.57, 5.54, 12.17], [-8.57, 8.64, 12.61], [-8.56, 10.19, 14.7], [-6.44, 7.96, 14.68], [-8.6, 5.71, 15.41], [-8.56, 8.55, 16.88], [-0.13, 0.82, 17.31], [-6.27, 9.28, 17.4], [-10.18, 11.92, 31.64], [-2.15, 5.19, 30.75], [-2.14, 7.98, 30.76], [-10.18, 9.25, 29.74], [-0.81, 6.59, 28.91], [-3.48, 6.59, 28.91], [-2.15, 3.92, 27.87], [-10.17, 13.26, 26.96], [-10.17, 10.6, 26.96], [-2.14, 6.59, 25.98], [-3.48, 3.92, 25.02], [-0.81, 3.92, 25.01], [-10.2, 11.92, 24.04], [-2.14, 5.26, 23.04], [-2.14, 7.95, 23.08], [-10.32, 9.25, 22.1], [-0.86, 6.67, 21.1], [-3.42, 6.66, 21.1], [-2.15, 3.27, 19.77], [-10.21, 13.21, 19.14], [-10.3, 10.47, 19.42], [-10.18, 6.58, 31.64], [-2.15, 10.53, 30.75], [-2.14, 2.63, 30.76], [-10.18, 14.6, 29.74], [-0.81, 1.24, 28.91], [-3.48, 11.93, 28.91], [-2.15, 9.26, 27.87], [-10.17, 7.92, 26.96], [-10.17, 5.25, 26.96], [-2.14, 1.25, 25.98], [-3.48, 9.27, 25.02], [-0.81, 9.27, 25.01], [-10.18, 6.6, 24.03], [-2.14, 10.6, 23.03], [-2.14, 2.57, 23.04], [-10.23, 14.59, 22.15], [-0.75, 1.21, 21.08], [-3.53, 11.9, 21.07], [-2.14, 9.42, 19.94], [-9.83, 7.89, 19.14], [-9.88, 5.1, 19.42], [-4.82, 11.92, 31.64], [-7.5, 10.53, 30.75], [-7.5, 13.32, 30.76], [-4.83, 9.25, 29.74], [-6.16, 11.93, 28.91], [-8.83, 11.93, 28.91], [-7.5, 9.26, 27.87], [-4.82, 2.58, 26.96], [-4.82, 10.6, 26.96], [-7.5, 11.94, 25.98], [-8.83, 9.27, 25.02], [-6.16, 9.27, 25.01], [-4.82, 11.94, 24.03], [-7.55, 10.57, 23.1], [-7.53, 13.25, 23.14], [-4.76, 9.25, 22.15], [-6.23, 11.93, 21.24], [-8.9, 11.9, 21.18], [-7.53, 9.07, 20.28], [-5.17, 13.23, 19.14], [-5.11, 10.44, 19.42], [-4.82, 6.58, 31.64], [-7.5, 5.19, 30.75], [-7.5, 7.98, 30.76], [-4.83, 3.91, 29.74], [-6.16, 6.59, 28.91], [-8.83, 6.59, 28.91], [-7.5, 3.92, 27.87], [-4.82, 7.92, 26.96], [-4.82, 5.25, 26.96], [-7.5, 6.59, 25.98], [-8.83, 14.61, 25.02], [-6.16, 3.92, 25.01], [-4.8, 6.57, 24.04], [-7.45, 5.22, 23.1], [-7.47, 7.9, 23.14], [-4.68, 3.9, 22.1], [-6.1, 6.56, 21.18], [-8.76, 6.58, 21.24], [-7.47, 3.73, 20.28], [-4.79, 7.86, 19.14], [-4.69, 5.13, 19.42]], "relaxed_positions_A": [[-6.43, 12.99, 6.76], [-4.29, 10.82, 6.88], [-4.29, 3.25, 7.38], [-4.28, 5.21, 8.96], [-6.43, 13.63, 9.6], [-4.28, 11.42, 9.9], [-4.28, 2.44, 11.72], [-6.42, 10.89, 12.17], [-6.42, 3.3, 12.61], [-6.42, 4.86, 14.69], [-4.41, 2.7, 14.61], [-6.41, 11.0, 15.41], [-6.44, 13.88, 16.96], [-8.22, 11.53, 18.0], [-4.19, 4.03, 17.31], [-4.29, 7.65, 6.76], [-2.15, 5.48, 6.88], [-2.15, 8.6, 7.38], [-2.14, 10.55, 8.96], [-4.28, 8.28, 9.6], [-2.14, 6.07, 9.9], [-2.14, 7.78, 11.72], [-4.28, 5.54, 12.17], [-4.28, 8.64, 12.61], [-4.18, 10.05, 14.69], [-2.15, 7.69, 14.55], [-4.31, 5.79, 15.59], [-4.21, 8.14, 16.75], [-6.79, 6.17, 18.0], [-2.15, 9.44, 16.66], [-2.15, 2.3, 6.76], [-0.01, 0.13, 6.88], [-0.01, 3.25, 7.38], [-10.71, 10.55, 8.96], [-2.14, 2.94, 9.6], [-10.71, 6.07, 9.9], [0.0, 2.44, 11.72], [-2.14, 10.89, 12.17], [-2.14, 3.3, 12.61], [-2.13, 4.77, 14.75], [-10.57, 8.03, 14.61], [-2.14, 11.44, 15.18], [-2.15, 3.02, 16.52], [-4.2, 11.47, 17.4], [-0.1, 4.03, 17.3], [-0.01, 7.65, 6.76], [-8.57, 10.82, 6.88], [-8.57, 13.94, 7.38], [-8.56, 5.21, 8.96], [-0.0, 8.28, 9.6], [-8.57, 11.42, 9.9], [-8.57, 13.13, 11.72], [0.0, 5.54, 12.17], [-10.71, 13.99, 12.61], [-0.13, 10.04, 14.69], [-8.54, 13.32, 14.73], [-10.67, 11.14, 15.59], [-0.09, 8.15, 16.75], [-2.14, 6.28, 18.1], [-8.75, 14.55, 17.48], [-8.57, 7.65, 6.76], [-6.43, 5.48, 6.88], [-6.43, 8.6, 7.38], [-6.42, 10.55, 8.96], [-8.57, 8.28, 9.6], [-6.42, 6.07, 9.9], [-6.42, 7.78, 11.72], [-8.57, 5.54, 12.17], [-8.57, 8.64, 12.61], [-8.58, 10.2, 14.71], [-6.45, 7.96, 14.74], [-8.59, 5.64, 15.43], [-8.56, 8.52, 16.96], [-0.11, 0.78, 17.4], [-6.26, 9.2, 17.49], [-10.18, 11.91, 31.71], [-2.15, 5.18, 30.81], [-2.15, 7.97, 30.82], [-10.18, 9.24, 29.81], [-0.81, 6.58, 28.98], [-3.48, 6.58, 28.98], [-2.15, 3.91, 27.94], [-10.18, 13.26, 27.02], [-10.18, 10.59, 27.03], [-2.15, 6.58, 26.05], [-3.48, 3.91, 25.09], [-0.81, 3.91, 25.08], [-10.2, 11.91, 24.14], [-2.15, 5.26, 23.11], [-2.14, 7.93, 23.15], [-10.32, 9.26, 22.2], [-0.87, 6.66, 21.19], [-3.43, 6.66, 21.19], [-2.15, 3.29, 19.86], [-10.19, 13.16, 19.2], [-10.34, 10.46, 19.48], [-10.18, 6.57, 31.71], [-2.15, 10.52, 30.81], [-2.15, 2.62, 30.82], [-10.18, 14.59, 29.81], [-0.81, 1.23, 28.98], [-3.48, 11.92, 28.98], [-2.15, 9.25, 27.94], [-10.18, 7.91, 27.02], [-10.18, 5.24, 27.03], [-2.15, 1.24, 26.05], [-3.48, 9.26, 25.09], [-0.81, 9.26, 25.08], [-10.2, 6.58, 24.11], [-2.15, 10.58, 23.09], [-2.15, 2.56, 23.09], [-10.22, 14.57, 22.23], [-0.76, 1.2, 21.13], [-3.54, 11.9, 21.13], [-2.14, 9.34, 19.99], [-9.87, 7.85, 19.22], [-9.87, 5.07, 19.49], [-4.83, 11.91, 31.71], [-7.5, 10.52, 30.81], [-7.5, 13.31, 30.82], [-4.83, 9.24, 29.81], [-6.17, 11.92, 28.98], [-8.84, 11.92, 28.98], [-7.5, 9.25, 27.94], [-4.83, 2.57, 27.02], [-4.83, 10.59, 27.03], [-7.5, 11.93, 26.05], [-8.84, 9.26, 25.09], [-6.17, 9.26, 25.08], [-4.81, 11.92, 24.11], [-7.55, 10.55, 23.17], [-7.53, 13.24, 23.21], [-4.77, 9.22, 22.23], [-6.24, 11.9, 21.33], [-8.9, 11.9, 21.25], [-7.57, 9.04, 20.37], [-5.15, 13.19, 19.22], [-5.13, 10.41, 19.5], [-4.83, 6.57, 31.71], [-7.5, 5.18, 30.81], [-7.5, 7.97, 30.82], [-4.83, 3.9, 29.81], [-6.17, 6.58, 28.98], [-8.84, 6.58, 28.98], [-7.5, 3.91, 27.94], [-4.83, 7.91, 27.02], [-4.83, 5.24, 27.03], [-7.5, 6.58, 26.05], [-8.84, 14.6, 25.09], [-6.17, 3.91, 25.08], [-4.81, 6.56, 24.14], [-7.46, 5.21, 23.17], [-7.47, 7.89, 23.21], [-4.69, 3.91, 22.2], [-6.1, 6.56, 21.25], [-8.77, 6.56, 21.33], [-7.43, 3.69, 20.37], [-4.8, 7.81, 19.2], [-4.67, 5.11, 19.48]], "largest_force_eV_per_A": 0.037}, "notes_on_the_results": {"warnings": ["The joined cell has rearranged, moving an atom of Cu in LaCu₂ by 1.6 Å, and another search could end elsewhere."]}, "run_times": ["structure search with the learned potential PET-MAD and D3 (159 atoms): 391 s on 16 vCPUs (Intel Xeon).", "r²SCAN+rVV10 relaxation of a slab in our DFT code, 7 runs (75 to 159 atoms): 64 to 1,109 s each on 16 vCPUs (AMD EPYC).", "r²SCAN+rVV10 single point of a slab in our DFT code, 3 runs (159 atoms): 405 to 707 s each on 60 vCPUs (Intel Xeon).", "r²SCAN+rVV10 single point of a slab in our DFT code, 4 runs (75 to 84 atoms): 99 to 348 s each on 16 vCPUs (AMD EPYC)."]}